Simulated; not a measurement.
{"material": "amorphous SiO₂/largely crystalline HfO₂ with an oxide layer of La, at 10.9×10¹⁴ cations/cm²", "family": "thinner and thicker dipole layers between amorphous silica and largely crystalline hafnia", "design": {"dopant": "La", "codopant": null, "share": 50, "cations": 12}, "added_cations_1e14_per_cm2": {"La": 10.88}, "method": "Learned potentials made this structure. NEP89 quenched the two films, and PET-MAD relaxed them, and then, with every mass set to 25 u, melted the middle of the stack at 5000 K, held it at 3200 K for 4.5 ps, cooled it to 1400 K in 9 ps and then to 100 K, and relaxed it. r²SCAN at 500 eV (PAW, Γ point, dipole correction) then relaxed it for up to 12 steps, towards 0.12 eV/Å. Atoms tagged 0 stayed where the potentials put them, and those tagged 2 moved as one body. The undoped stacks' and crystalline oxides' values were calculated beforehand in the DFT code, with the same PAW files. A threshold shift is the vacuum step of a blank, which is the same stack with a layer of HfO₂, less this stack's. The blank's layer has as many cations as this one. What HSE06 adds to the blank is taken from a blank with eight. No cell was tested for whether bonds still join the silica to the hafnia.", "check_against_measurements": "At this dose the method failed its check. With La, Al and Y, mean shifts from the blank were 0.37 V off, where predicting no shift gives 0.29, though the three came out in the measured order. From the stack with no layer, which wasn't the check's zero, they were 0.20 V off. The measured values were interpolated or scaled from other doses, and the other elements and quantities are unchecked at this one. Measured with La alone, in other stacks: −55 mV for each 10¹⁴/cm² (Suarez-Segovia et al., IEEE Electron Device Letters), and −0.35 V from a cap of unknown dose (Sato et al., VLSI Symposium 2008).", "limits": "There is no silicon channel, gate metal or fixed charge, and the layer was put at the interface by hand. The potentials have no explicit long-range electrostatics. PET-MAD's energies favour large dipoles more than r²SCAN's do, so it probably exaggerates differences between layers. The slab's free faces can set its gap. The melt's height is fixed by an assumed volume for each oxide, which the added thickness mostly repeats.", "note": "This is one small glass. Its step scatters from glass to glass by 0.6 to 1.2 V, depending on the layer, so only the mean of many is a prediction. A state's shares are as the DFT code divides it among the atoms, and another division would give other shares.", "zero_of_the_shifts": "The blank only adds HfO₂ to HfO₂, which should shift nothing, yet its vacuum step lies 0.41 ± 0.05 V from that of the stack with no layer, for an unknown cause. So the zero of these shifts is unsure by about that much, and those from the blank were mostly more negative than the measured ones.", "threshold_shift_of_all_cells_V": {"mean": -0.911, "standard_error": 0.063, "cells": 128, "mean_from_the_stack_with_no_layer": -0.501}, "r2SCAN": {"vacuum_step_hafnia_less_silica_eV": -0.449, "slab_gap_eV": 3.981, "highest_filled_state_shares": {"Si": 0.02, "O": 0.93, "Hf": 0.01, "La": 0.05}, "lowest_empty_state_shares": {"Si": 0.08, "O": 0.53, "Hf": 0.02, "La": 0.38}, "threshold_shift_V": -1.801, "largest_force_left_eV_per_angstrom": 0.076, "dopants": {"La": {"effective_coordination_number": 5.27, "oxygen_bond_angstrom": 2.42, "share_of_its_oxygens_on_Si": 0.34, "share_of_its_oxygens_on_Hf": 0.61}}, "Si_O_Si_bridges": 41, "oxygens_on_one_Si": 14, "O_O_bonds": 0}, "structure_from_the_learned_potentials": {"cell_angstrom": [10.5, 10.5, 31.0], "elements": "Si O O O O Si Si O O O Si O Si O O Si Si O Si Si O O O O O O O Si O O Si O O O O O O O Si O Si Si O O Si O Si O O O O Si O O O O Si O O O Si O O Si O O Si O O Si Si Si O Hf Hf O O O O O O O O Hf O Hf O O O O O Hf O Hf O Hf O O O O O Hf Hf O O Hf Hf O O O O O Hf Hf O O O O Hf Hf O O O O Hf Hf O O O O Hf Hf O O Hf Hf O Hf Hf O O O Hf O O O O O O O O La La La O O La O O O O La La La La La La O La O O La O O", "tags": "000001011011011100101010101100101100001101100101011011011110000110100100221222121111112221212121122121112212111222111122122112111222222112212211111111111111111111111111111111", "positions_angstrom": [[2.89, 8.423, 5.793], [7.888, 6.806, 6.141], [8.286, 2.009, 7.119], [9.665, 8.575, 5.645], [4.387, 8.602, 5.218], [8.763, 2.805, 11.723], [6.776, 9.222, 8.674], [4.378, 4.093, 9.399], [7.409, 3.083, 15.116], [8.072, 8.752, 7.81], [0.222, 7.564, 13.152], [0.238, 4.835, 9.938], [1.938, 3.24, 6.86], [7.438, 10.123, 9.881], [7.312, 5.48, 12.921], [9.169, 5.121, 9.852], [1.843, 8.073, 8.334], [3.144, 2.26, 6.38], [0.878, 9.495, 15.477], [1.388, 6.0, 6.335], [5.559, 2.057, 10.54], [4.971, 0.527, 5.628], [0.329, 8.082, 11.622], [1.742, 9.541, 5.436], [8.459, 3.774, 10.42], [8.966, 5.626, 8.329], [8.655, 6.359, 10.77], [7.555, 1.563, 15.776], [0.643, 9.047, 7.793], [0.4, 2.81, 6.556], [0.227, 1.201, 10.203], [2.182, 4.626, 6.097], [5.974, 10.386, 11.996], [7.922, 0.287, 14.869], [7.006, 9.18, 5.383], [5.868, 2.868, 6.072], [1.496, 6.551, 7.866], [10.315, 5.756, 6.037], [1.621, 8.97, 11.177], [5.94, 8.33, 9.872], [8.16, 8.385, 6.216], [5.923, 1.526, 12.013], [9.432, 1.42, 11.145], [10.125, 0.452, 6.165], [8.85, 5.644, 6.706], [1.222, 2.422, 10.645], [0.329, 9.528, 6.255], [2.242, 8.102, 9.878], [4.987, 1.571, 8.131], [7.325, 6.174, 15.998], [9.698, 3.578, 12.789], [9.874, 1.693, 7.137], [1.216, 6.357, 13.525], [4.879, 1.998, 13.152], [2.157, 7.042, 5.357], [7.298, 8.167, 12.099], [6.67, 9.261, 11.086], [2.43, 4.639, 11.079], [10.216, 9.12, 16.55], [5.635, 9.435, 7.547], [4.702, 1.822, 6.539], [6.578, 3.609, 8.433], [3.113, 8.473, 7.41], [8.042, 6.707, 12.219], [7.319, 2.335, 12.348], [1.97, 3.516, 8.445], [1.542, 3.878, 9.968], [10.328, 1.296, 8.622], [8.047, 4.34, 6.242], [5.325, 2.845, 9.156], [7.188, 3.207, 6.964], [5.518, 9.542, 5.934], [3.494, 2.159, 23.955], [10.493, 0.689, 25.348], [3.26, 8.505, 17.705], [6.989, 2.158, 23.959], [5.239, 4.646, 25.725], [5.244, 7.087, 25.776], [5.386, 8.299, 22.049], [5.245, 9.896, 25.721], [8.843, 3.417, 22.206], [4.823, 5.869, 21.678], [8.733, 1.748, 16.95], [3.51, 4.308, 21.497], [4.25, 7.799, 19.459], [1.025, 9.528, 20.6], [10.49, 4.687, 23.768], [10.488, 7.41, 23.962], [10.499, 9.938, 23.764], [1.117, 0.91, 21.292], [1.746, 9.893, 25.719], [3.42, 4.6, 16.653], [3.491, 4.687, 23.769], [3.587, 7.576, 21.345], [10.492, 2.161, 23.962], [6.771, 6.567, 21.762], [5.051, 8.938, 14.665], [3.492, 7.408, 23.965], [8.74, 4.646, 25.723], [8.677, 7.01, 22.313], [6.996, 7.406, 23.956], [9.654, 8.532, 18.383], [8.639, 1.181, 18.977], [10.475, 4.871, 20.753], [1.746, 1.834, 25.771], [3.494, 0.688, 25.346], [7.146, 2.961, 21.229], [8.738, 7.091, 25.783], [6.081, 1.146, 16.405], [7.071, 2.632, 19.202], [3.65, 2.894, 20.115], [3.498, 9.933, 23.764], [6.992, 5.94, 25.352], [8.74, 3.276, 24.25], [7.14, 4.877, 20.68], [5.158, 4.375, 17.518], [2.943, 6.528, 17.102], [4.662, 6.016, 12.393], [6.991, 0.691, 25.35], [8.741, 8.526, 24.247], [5.469, 0.3, 19.963], [1.739, 4.643, 25.724], [8.746, 9.899, 25.715], [3.535, 4.948, 14.642], [10.494, 6.492, 21.896], [1.741, 8.524, 24.247], [1.578, 8.026, 22.131], [7.876, 9.624, 18.436], [5.264, 3.05, 22.128], [5.24, 1.839, 25.778], [5.241, 3.278, 24.25], [5.245, 8.524, 24.249], [1.736, 7.085, 25.777], [6.992, 9.936, 23.767], [10.487, 5.939, 25.353], [6.001, 8.994, 19.314], [3.455, 0.025, 17.515], [1.742, 3.276, 24.248], [3.489, 5.938, 25.355], [1.818, 3.325, 22.138], [8.74, 1.839, 25.777], [6.993, 4.684, 23.768], [10.483, 2.698, 21.187], [1.482, 8.41, 18.702], [10.266, 10.355, 19.173], [7.024, 7.362, 19.923], [9.202, 6.996, 13.355], [10.192, 2.554, 19.194], [3.307, 2.567, 16.106], [0.5, 3.897, 15.373], [2.344, 8.791, 15.752], [3.52, 7.388, 13.989], [7.105, 5.47, 18.291], [7.03, 8.799, 15.654], [1.259, 0.558, 15.3], [0.358, 8.86, 14.075], [3.677, 0.976, 21.627], [2.435, 5.909, 20.806], [2.995, 9.539, 20.736], [8.569, 1.394, 20.947], [1.04, 10.346, 10.545], [4.142, 6.083, 10.345], [4.837, 1.962, 18.273], [1.562, 3.989, 13.385], [3.872, 0.493, 15.181], [0.858, 2.199, 16.967], [1.023, 5.826, 18.798], [5.471, 8.605, 17.446], [5.615, 4.19, 13.813], [10.211, 7.84, 20.354], [9.386, 6.568, 17.973], [8.905, 4.906, 14.927], [2.758, 8.934, 12.28], [1.971, 4.012, 17.899]]}, "structure_after_r2SCAN": {"cell_angstrom": [10.5, 10.5, 31.0], "elements": "Si O O O O Si Si O O O Si O Si O O Si Si O Si Si O O O O O O O Si O O Si O O O O O O O Si O Si Si O O Si O Si O O O O Si O O O O Si O O O Si O O Si O O Si O O Si Si Si O Hf Hf O O O O O O O O Hf O Hf O O O O O Hf O Hf O Hf O O O O O Hf Hf O O Hf Hf O O O O O Hf Hf O O O O Hf Hf O O O O Hf Hf O O O O Hf Hf O O Hf Hf O Hf Hf O O O Hf O O O O O O O O La La La O O La O O O O La La La La La La O La O O La O O", "tags": "000001011011011100101010101100101100001101100101011011011110000110100100221222121111112221212121122121112212111222111122122112111222222112212211111111111111111111111111111111", "positions_angstrom": [[2.89, 8.423, 5.793], [7.888, 6.806, 6.141], [8.286, 2.009, 7.119], [9.665, 8.575, 5.645], [4.387, 8.602, 5.218], [8.775, 2.843, 11.724], [6.776, 9.222, 8.674], [4.37, 4.13, 9.349], [7.372, 3.28, 15.038], [8.072, 8.752, 7.81], [0.238, 7.68, 13.115], [0.267, 4.878, 9.925], [1.938, 3.24, 6.86], [7.426, 10.162, 9.85], [7.33, 5.556, 12.892], [9.194, 5.146, 9.855], [1.843, 8.073, 8.334], [3.144, 2.26, 6.38], [0.816, 9.687, 15.374], [1.388, 6.0, 6.335], [5.53, 2.08, 10.519], [4.971, 0.527, 5.628], [0.35, 8.132, 11.565], [1.742, 9.541, 5.436], [8.481, 3.797, 10.402], [8.966, 5.626, 8.329], [8.661, 6.402, 10.736], [7.597, 1.764, 15.67], [0.643, 9.047, 7.793], [0.4, 2.81, 6.556], [0.227, 1.235, 10.206], [2.182, 4.626, 6.097], [5.98, 10.436, 11.979], [8.003, 0.515, 14.743], [7.006, 9.18, 5.383], [5.868, 2.868, 6.072], [1.496, 6.551, 7.866], [10.315, 5.756, 6.037], [1.648, 9.027, 11.159], [5.951, 8.35, 9.877], [8.16, 8.385, 6.216], [5.92, 1.575, 11.989], [9.436, 1.446, 11.154], [10.125, 0.452, 6.165], [8.85, 5.644, 6.706], [1.214, 2.46, 10.642], [0.329, 9.528, 6.255], [2.266, 8.146, 9.864], [4.987, 1.571, 8.131], [7.341, 6.455, 15.97], [9.699, 3.643, 12.771], [9.874, 1.693, 7.137], [1.246, 6.505, 13.537], [4.856, 2.059, 13.101], [2.157, 7.042, 5.357], [7.35, 8.242, 12.069], [6.684, 9.315, 11.076], [2.456, 4.665, 11.071], [10.156, 9.304, 16.445], [5.635, 9.435, 7.547], [4.702, 1.822, 6.539], [6.578, 3.609, 8.433], [3.113, 8.473, 7.41], [8.067, 6.774, 12.19], [7.308, 2.388, 12.31], [1.97, 3.516, 8.445], [1.562, 3.905, 9.971], [10.328, 1.296, 8.622], [8.047, 4.34, 6.242], [5.306, 2.87, 9.143], [7.188, 3.207, 6.964], [5.518, 9.542, 5.934], [3.539, 2.452, 23.823], [10.538, 0.981, 25.216], [3.329, 8.73, 17.594], [7.034, 2.451, 23.828], [5.284, 4.939, 25.593], [5.289, 7.38, 25.644], [5.45, 8.579, 21.887], [5.29, 10.188, 25.59], [8.865, 3.673, 22.077], [4.849, 6.142, 21.608], [8.76, 1.98, 16.849], [3.555, 4.581, 21.35], [4.274, 8.019, 19.38], [1.088, 9.782, 20.433], [10.535, 4.979, 23.636], [10.533, 7.702, 23.831], [10.544, 10.23, 23.632], [1.158, 1.168, 21.124], [1.791, 10.185, 25.587], [3.473, 4.797, 16.562], [3.536, 4.98, 23.638], [3.614, 7.834, 21.258], [10.536, 2.454, 23.83], [6.815, 6.778, 21.674], [5.004, 9.128, 14.692], [3.537, 7.7, 23.834], [8.784, 4.939, 25.592], [8.726, 7.222, 22.201], [7.041, 7.698, 23.825], [9.638, 8.762, 18.31], [8.69, 1.41, 18.874], [10.526, 5.13, 20.647], [1.791, 2.127, 25.64], [3.539, 0.981, 25.215], [7.169, 3.159, 21.113], [8.783, 7.383, 25.651], [6.14, 1.263, 16.29], [7.124, 2.831, 19.102], [3.707, 3.188, 19.955], [3.543, 10.225, 23.633], [7.037, 6.232, 25.22], [8.785, 3.569, 24.118], [7.118, 5.08, 20.598], [5.203, 4.525, 17.399], [3.171, 6.794, 16.845], [4.698, 6.175, 12.318], [7.036, 0.983, 25.219], [8.786, 8.819, 24.116], [5.515, 0.603, 19.952], [1.784, 4.935, 25.592], [8.791, 10.192, 25.584], [3.57, 5.095, 14.538], [10.551, 6.758, 21.787], [1.786, 8.816, 24.116], [1.626, 8.308, 22.015], [7.897, 9.881, 18.456], [5.286, 3.314, 22.01], [5.284, 2.132, 25.646], [5.286, 3.571, 24.118], [5.29, 8.817, 24.117], [1.78, 7.377, 25.646], [7.037, 10.228, 23.635], [10.532, 6.231, 25.222], [6.006, 9.25, 19.376], [3.43, 0.267, 17.402], [1.787, 3.569, 24.116], [3.534, 6.23, 25.223], [1.887, 3.564, 22.006], [8.785, 2.132, 25.645], [7.038, 4.976, 23.637], [10.514, 2.963, 21.066], [1.544, 8.585, 18.58], [10.365, 10.601, 18.967], [7.081, 7.596, 19.855], [9.239, 7.06, 13.303], [10.244, 2.798, 19.085], [3.289, 2.782, 15.95], [0.465, 4.091, 15.366], [2.286, 9.006, 15.674], [3.534, 7.498, 14.041], [7.087, 5.758, 18.211], [7.021, 9.118, 15.662], [1.189, 0.752, 15.188], [0.312, 9.027, 13.974], [3.643, 1.288, 21.504], [2.456, 6.179, 20.706], [3.044, 9.802, 20.602], [8.66, 1.618, 20.842], [1.075, 10.398, 10.516], [4.133, 6.178, 10.31], [4.916, 2.147, 18.149], [1.533, 4.1, 13.397], [3.793, 0.651, 15.062], [0.928, 2.372, 16.934], [1.044, 6.08, 18.69], [5.515, 8.935, 17.484], [5.59, 4.272, 13.698], [10.24, 8.125, 20.26], [9.414, 6.791, 17.901], [8.879, 5.095, 14.936], [2.769, 9.007, 12.27], [2.018, 4.285, 17.798]]}, "run_times": ["melt and quench of 2 cells with the learned potential PET-MAD, 64 runs (174 atoms): 2,395 to 6,739 s each on 4 vCPUs (AMD EPYC, Intel Xeon).", "r²SCAN relaxation, 128 runs (174 atoms): 139 to 1,175 s each on 16 vCPUs (AMD EPYC, Intel Xeon).", "HSE06 single point, 4 runs (174 atoms): 492 to 1,382 s each on 16 vCPUs (AMD EPYC, Intel Xeon)."]}